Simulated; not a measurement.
{"formula": "Na4PdU3N8", "space_group": "C2/m", "property": "effective masses", "method": {"name": "r²SCAN without spin–orbit coupling or phonons, as the bare bands' conductivity masses, averaged over each edge's carriers at 300 K", "program": "The DFT code and BoltzTraP2 26.3.1"}, "notes": ["A carrier's mass is the harmonic mean over directions.", "The distance to the next band is the least at one k-point, among the states within 0.1 eV of the edge.", "The calculated cell is nearly 2 copies of a smaller one. That folds the bands, so the next band can be the same one, brought from another wavevector.", "In reality an actinide's 5f bands are much changed by spin–orbit coupling and by correlation, which are left out, so the figures for any edge that is made of them are only a rough guide.", "The remaining notes are on the crystal's structure and ground state.", "One of its competing phases is an azide, and r²SCAN makes azides too stable beside N₂. So an azide can seem stable though the real one would release energy by giving off N₂.", "In our tests against measurement, r²SCAN bound U₂N₃ too strongly, by 0.12 to 0.15 eV per atom, though it had UN's formation energy right.", "With spin–orbit coupling a gap in r²SCAN is usually too narrow, so it needn't be nearer the real one than the gap without."], "caution": "Some of these results are doubtful; see the notes after them.", "structure": {"cell": {"a": 12.425, "b": 6.549, "c": 6.656, "beta": 122.55}, "sites": [["Na", "2a", 0, 0, 0], ["Na", "2b", 0, 0.5, 0], ["Na", "4e", 0.25, 0.25, 0], ["Pd", "2c", 0, 0, 0.5], ["U", "2d", 0, 0.5, 0.5], ["U", "4f", 0.25, 0.25, 0.5], ["N", "4i", 0.2707, 0, 0.3056], ["N", "4i", 0.2772, 0, 0.7172], ["N", "8j", 0.0316, 0.256, 0.3282]], "relaxed_in": "r²SCAN", "starting_structure": "a calculated one from the Alexandria database"}, "values": {"electron_mass_mₑ": 5.5, "electron_masses_by_direction_mₑ": {"at 2° from a": 3.1, "along b": 5.2, "at 2° from the normal to the ab plane": 27}, "electron_density_of_states_mass_mₑ": 5.4, "effective_density_of_conduction_states_at_300_K_per_cm3": 3.2e+20, "distance_to_the_next_conduction_band_eV": 0.2, "hole_mass_mₑ": 3.0, "hole_masses_by_direction_mₑ": {"along a": 1.7, "along b": 2.7, "normal to the ab plane": 18}, "hole_density_of_states_mass_mₑ": 5.5, "effective_density_of_valence_states_at_300_K_per_cm3": 3.2e+20, "distance_to_the_next_valence_band_eV": 0.45}, "ground_state": {"method": "r²SCAN", "program": "dft", "energy_above_hull_meV_per_atom": 68, "magnetic_order": "none"}, "notes_on_the_results": {"notes": ["The gap of these bands, 0.75 eV, is well under HSE06's with spin–orbit coupling, 1.83, so their edges may be other states than the real ones, or have other shapes.", "The remaining notes are on the crystal's structure and ground state.", "At its size, the gap in r²SCAN is typically 20 to 40% too narrow, by our tests, and can be under half the real one."], "on_the_method": {"known_error": "We have no test on bands as narrow as its electrons' and holes', whose masses depend strongly on the functional, and whose real carriers often hop as small polarons."}}, "run_times": {"this_property": ["r²SCAN single point with band energies, 5 runs (16 atoms, 120 k-points): from 12 s (bands at 72 k-points) to 47 s (bands at 320 k-points) on 16 vCPUs (Intel Xeon), summing to 2.2 min.", "r²SCAN single point with band energies (16 atoms, 120 k-points, bands at 1 k-point): 20 s on 4 vCPUs (Intel Xeon).", "BoltzTraP2, band interpolation and Boltzmann transport (16 atoms, 5 bands, 498 irreducible k-points): 6 s on 4 vCPUs (Intel Xeon).", "Together these used 37 vCPU-minutes."]}}